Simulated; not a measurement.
{"formula": "Y3BiSb2", "space_group": "P-3m1", "property": "Mössbauer parameters", "of": {"nucleus": "121Sb"}, "method": {"name": "r²SCAN+rVV10", "program": "dft", "known_error": "In our tests its isomer shifts missed 16 measured ones by 0.5 mm/s on average, and its quadrupole couplings missed 83 measured ones of various elements, three of them Sb's, by 10% in the median."}, "notes": ["The parameters are for atoms at rest. Velocities are for the γ ray of 37.13 keV. The coupling is eQVzz, for the ground level's tabulated quadrupole moment Q of −543 mb (Stone, IAEA, INDC(NDS)-0833, 2021).", "The isomer shift is against InSb, from the density at the nucleus by a straight line that is fitted to the measured shifts of 16 sites. In our tests that line put InSb itself at +0.47 mm/s, and not at zero. How well it ranks similar crystals hasn't been tested.", "Spin–orbit coupling is left out, which can move the gradients at and beside Bi and Sb. In our tests it moved some heavy elements' by next to nothing, and Bi's in Bi₂Se₃ by over half."], "caution": "Some of these results are doubtful; see the notes after them.", "structure": {"cell": {"a": 4.394, "c": 10.784}, "sites": [["Y", "1a", 0, 0, 0], ["Y", "2d", "1/3", "2/3", 0.3288], ["Bi", "1b", 0, 0, 0.5], ["Sb", "2d", "1/3", "2/3", 0.835]], "relaxed_in": "r²SCAN+rVV10", "starting_structure": "a calculated one from the Open Quantum Materials Database"}, "values": {"sites": {"Sb": {"isomer_shift_mm_per_s": 1.49, "quadrupole_coupling_mm_per_s": 0.12, "Vzz_1e21_V_per_m2": -0.27, "asymmetry": 0, "Vzz_axis": "along c"}}}, "ground_state": {"method": "r²SCAN+rVV10", "program": "dft", "energy_above_hull_meV_per_atom": 0, "magnetic_order": "none"}, "notes_on_the_results": {"notes": ["At Sb, a coarser mesh of k-points changes the quadrupole coupling by 0.02 mm/s.", "By Löwdin's projections, Sb's valence shell holds 1.53 s and 4.02 p electrons, of which the p orbital along the axis of Vzz holds 1.34 electrons, and the two across it 1.34 each on average. These counts move charge from anions to cations, so they compare only between sites with like neighbours, and to about 0.03 electron. In our tests an imbalance of under 0.2 electron followed the gradient poorly. In a few test crystals an s electron was worth about −19 mm/s of shift, and a p electron +1."]}, "run_times": {"this_property": ["r²SCAN+rVV10 single point with electric field gradients, 2 runs (6 atoms): 6 s (1,125 k-points) and 12 s (2,888 k-points) on 16 vCPUs (AMD EPYC).", "r²SCAN+rVV10 single point (6 atoms, 605 k-points): 18 s on 4 vCPUs (AMD EPYC).", "Together these used 6.0 vCPU-minutes."]}}